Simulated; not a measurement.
{"formula": "Cs2ZrSe3", "space_group": "Cmcm", "property": "Seebeck coefficient against doping and temperature", "of": {"carriers": "electrons"}, "method": {"name": "Boltzmann equation at a constant relaxation time, on r²SCAN's bands with spin–orbit coupling and without rVV10", "program": "The DFT code and BoltzTraP2 26.3.1", "known_error": "In our only tests with gaps over 1 eV in r²SCAN, on three oxides and TiCoSb, whose gaps reach 2.2 eV, it fell short of all 14 measured coefficients, typically by a third."}, "notes": ["BoltzTraP2 interpolated the bands from 174 k-points that symmetry leaves distinct, and misses further points near the edges by about 1 meV.", "Each mass is that of one parabolic band with as many electrons and the same conductivity or Seebeck coefficient.", "While one sign of carrier conducts, the coefficient depends on how the relaxation time changes with energy, and not on its length. The second set of values has scattering in proportion to the density of states, which in doped crystals missed measurements by more, nearly always falling short, and sometimes had the wrong sign.", "The highest power factor is sought among the dopings of 10¹⁷ to 10²¹ per cm³ that give the coefficient the carriers' own sign, and leave the Fermi level within 0.5 eV of the gap.", "Doping only moves the Fermi level in the static crystal's bands, which is crude at 10²¹ per cm³. Phonon drag and polarons are left out, and whether the crystal can be so doped or so heated isn't calculated.", "The remaining notes are on the crystal's structure and ground state.", "The gap in r²SCAN+rVV10 is typically 20 to 30% too narrow, by our tests."], "caution": "Some of these results are doubtful; see the notes after them.", "values": {"net_doping_per_cm3": [1e+18, 1e+19, 1e+20, 1e+21], "seebeck_coefficient_microvolt_per_K": {"300 K": [-571, -375, -195, -23], "600 K": [-647, -449, -252, -48], "900 K": [-673, -475, -275, -66]}, "seebeck_coefficient_with_scattering_by_density_of_states_microvolt_per_K": {"300 K": [-492, -298, -139, -41], "600 K": [-626, -429, -244, -67], "900 K": [-676, -478, -284, -84]}, "seebeck_coefficient_by_axis_microvolt_per_K": {"a": {"300 K": [-498, -301, -109, 27], "600 K": [-560, -361, -162, 28], "900 K": [-590, -391, -191, 12]}, "b": {"300 K": [-503, -305, -112, 30], "600 K": [-561, -363, -163, 32], "900 K": [-590, -392, -191, 14]}, "c": {"300 K": [-578, -382, -201, -24], "600 K": [-652, -453, -256, -49], "900 K": [-676, -477, -278, -67]}}, "conductivity_over_relaxation_time_1e18_per_ohm_m_s": {"300 K": [0.038, 0.38, 3.6, 29], "600 K": [0.034, 0.33, 3.3, 27], "900 K": [0.031, 0.31, 3.0, 26]}, "conductivity_over_relaxation_time_by_axis_1e18_per_ohm_m_s": {"a": {"300 K": [0.0078, 0.076, 0.55, 0.59], "600 K": [0.0036, 0.035, 0.29, 0.6], "900 K": [0.0022, 0.022, 0.19, 0.56]}, "b": {"300 K": [0.0032, 0.031, 0.23, 0.24], "600 K": [0.0015, 0.014, 0.12, 0.24], "900 K": [0.00091, 0.009, 0.079, 0.23]}, "c": {"300 K": [0.1, 1.0, 10, 85], "600 K": [0.096, 0.95, 9.4, 81], "900 K": [0.09, 0.89, 8.9, 76]}}, "undoped_seebeck_coefficient_microvolt_per_K": {"900 K": 31}, "undoped_seebeck_coefficient_with_scattering_by_density_of_states_microvolt_per_K": {"900 K": -148}, "undoped_seebeck_coefficient_by_axis_microvolt_per_K": {"a": {"900 K": -611}, "b": {"900 K": 605}, "c": {"900 K": 27}}, "undoped_conductivity_over_relaxation_time_1e18_per_ohm_m_s": {"900 K": 0.00043}, "undoped_conductivity_over_relaxation_time_by_axis_1e18_per_ohm_m_s": {"a": {"900 K": 1.9e-05}, "b": {"900 K": 2.9e-05}, "c": {"900 K": 0.0013}}, "undoped_carriers_of_each_sign_per_cm3": {"900 K": 6900000000000000.0}, "fermi_level_above_the_conduction_band_bottom_eV": {"300 K": [-0.1, -0.04, 0.03, 0.2], "600 K": [-0.26, -0.15, -0.02, 0.21], "900 K": [-0.44, -0.26, -0.08, 0.21]}, "conductivity_mass_in_electron_masses": {"300 K": [0.74, 0.75, 0.78, 0.98], "600 K": [0.84, 0.84, 0.86, 1.0], "900 K": [0.91, 0.91, 0.93, 1.1]}, "seebeck_mass_in_electron_masses": {"300 K": [1.8, 1.8, 2.0, 0.78], "600 K": [1.6, 1.6, 1.6, 0.8], "900 K": [1.3, 1.3, 1.3, 0.75]}, "highest_power_factor_over_relaxation_time_1e10_W_per_m_K2_s": {"300 K": 15, "600 K": 24, "900 K": 28}, "doping_at_that_power_factor_per_cm3": {"300 K": 2e+20, "600 K": 2e+20, "900 K": 3e+20}, "seebeck_coefficient_at_that_power_factor_microvolt_per_K": {"300 K": -147, "600 K": -180, "900 K": -188}, "gap_of_these_bands_eV": 1.67}, "structure": {"cell": {"a": 13.004, "b": 9.535, "c": 7.125}, "sites": [["Cs", "8g", 0.1539, 0.1642, 0.25], ["Zr", "4c", 0, 0.5821, 0.25], ["Se", "4c", 0, 0.8426, 0.25], ["Se", "8e", 0.3612, 0, 0]], "relaxed_in": "r²SCAN+rVV10", "starting_structure": "a calculated one from the Materials Project"}, "ground_state": {"method": "r²SCAN+rVV10", "program": "dft", "energy_above_hull_meV_per_atom": 0, "magnetic_order": "none"}, "notes_on_the_results": {"notes": ["The bands have a gap of 1.67 eV, against a gap of 1.69 eV without spin–orbit coupling.", "Within 0.3 eV of their bottom, the conduction bands have minima at the zone-boundary point k = (1, 0, 0) (one valley). Here k is in the reciprocal axes of the conventional cell. Valleys with a barrier of under 15 meV between them count as one.", "The undoped values hang on the gap, and the coefficient above all on the assumption that electrons and holes have the same relaxation time. At 900 K the two sets disagree even in its sign, so the bands alone don't settle it. At 900 K they hold only for a perfect crystal, since a real one's defects can outnumber so few carriers. At 900 K the coefficient can be tens of μV/K off, since the sums count no state over 18 kT from the Fermi level. At 300 and 600 K the gap is too wide for the sums to give them.", "The values without an axis are for grains of all orientations side by side. It can conduct under 5% as well along a and along b as it does at best, so the coefficient there is of little use."]}, "run_times": {"this_property": ["r²SCAN single point, 2 runs (12 atoms): 5 s (24 k-points) and 11 s (90 k-points) on 4 vCPUs (AMD EPYC).", "r²SCAN single point with band energies, 2 runs (12 atoms, 24 k-points): 7 s (bands at 4 k-points) and 42 s (bands at 58 k-points) on 4 vCPUs.", "r²SCAN+SOC single point with band energies, 3 runs (12 atoms, 24 k-points): from 28 s (bands at 24 k-points) to 1.8 min (bands at 57 k-points) on 16 vCPUs, summing to 3.1 min.", "BoltzTraP2, band interpolation and Boltzmann transport (12 atoms, 10 bands, 174 irreducible k-points): 4 s on 4 vCPUs (AMD EPYC).", "BoltzTraP2, band interpolation and search for valleys (12 atoms, 10 bands, 174 irreducible k-points): 2 s on 4 vCPUs (AMD EPYC).", "Together these used 55 vCPU-minutes."]}}